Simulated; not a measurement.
{"formula": "C9H10Cl2CuN2", "space_group": "P-1", "property": "band gap", "method": {"name": "HSE06, without phonons or spin–orbit coupling", "program": "dft", "known_error": "In our tests on 44 magnetic insulators of 3d metals, HSE06 missed the measured gap, mostly an edge of absorption, by 0.7 eV on average, and was usually too wide."}, "notes": ["Excitations within a partly filled d shell can absorb light far below this gap.", "Coordinates of k are in the reciprocal axes of the conventional cell.", "The remaining notes are on the crystal's structure and ground state.", "r²SCAN binds monovalent Cu in halides too weakly against divalent Cu and the metal, by 0.3 to 0.5 eV for each Cu atom in our tests against measurement. So it makes the real CuCl, CuBr and CuI unstable, and halides with less Cu too stable.", "r²SCAN+rVV10 can choose the wrong magnetic order, or give one to a crystal that really has none."], "values": {"band_gap_eV": 3.08, "gap_type": "indirect", "valence_top_at": "zone-boundary point k = (0, 0, 0.5)", "conduction_bottom_at": "zone-boundary point k = (0, 0.5, −0.5)", "least_direct_gap_eV": 3.12, "least_direct_gap_at": "zone-boundary point k = (0.5, −0.5, 0)", "sizes_of_the_largest_moments_within_atomic_spheres_μB": {"Cu": 0.68}}, "structure": {"cell": {"a": 8.037, "b": 8.083, "c": 8.806, "alpha": 103.85, "beta": 101.65, "gamma": 101.06}, "sites": [["N", "2i", 0.0594, 0.2812, 0.0497], ["N", "2i", 0.2593, 0.7295, 0.1022], ["H", "2i", 0.0808, 0.7311, 0.4173], ["H", "2i", 0.1489, 0.3211, 0.8522], ["H", "2i", 0.1607, 0.3416, 0.3769], ["H", "2i", 0.1516, 0.0506, 0.2011], ["H", "2i", 0.3358, 0.359, 0.0956], ["H", "2i", 0.3939, 0.7844, 0.5596], ["H", "2i", 0.3948, 0.4206, 0.3912], ["H", "2i", 0.3878, 0.1207, 0.2113], ["H", "2i", 0.3793, 0.1974, 0.6004], ["H", "2i", 0.4803, 0.2388, 0.8969], ["Cu", "2i", 0.1646, 0.7423, 0.8817], ["C", "2i", 0.0391, 0.296, 0.9053], ["C", "2i", 0.137, 0.7214, 0.1876], ["C", "2i", 0.1813, 0.7379, 0.3519], ["C", "2i", 0.2316, 0.2991, 0.142], ["C", "2i", 0.2691, 0.3318, 0.3225], ["C", "2i", 0.2653, 0.1556, 0.218], ["C", "2i", 0.3575, 0.7693, 0.4309], ["C", "2i", 0.4275, 0.756, 0.1772], ["C", "2i", 0.4822, 0.7787, 0.3429], ["Cl", "2i", 0.1595, 0.9384, 0.745], ["Cl", "2i", 0.3123, 0.5743, 0.7546]], "relaxed_in": "r²SCAN+rVV10", "starting_structure": "a measured one from the Crystallography Open Database"}, "ground_state": {"method": "r²SCAN+rVV10", "program": "dft", "energy_above_hull_meV_per_atom": 282, "band_gap_eV": 1.36, "magnetic_order": "antiferromagnetic"}, "notes_on_the_results": {"notes": ["The remaining notes are on the crystal's structure and ground state.", "Its volume ends 10% smaller and its cell's b ends 7% shorter than in the measured structure from which it began. The calculation leaves out thermal and zero-point expansion."]}, "run_times": {"this_property": ["HSE06 single point with band energies (48 atoms, 18 k-points, bands at 8 k-points, spin-polarised): 62 s on 32 vCPUs (AMD EPYC)."]}}